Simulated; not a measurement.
{"formula": "AgAlSe2", "space_group": "I-42d", "property": "point defect", "of": {"defect": "Br on Se's site"}, "method": {"name": "r²SCAN supercell at one k-point, searched from several starting structures in PBEsol, corrected for its size, and set against HSE06's band edges", "program": "VASP 6.6.1, with our DFT code for the band edges and the permittivity, and pydefect 0.10.1 for the correction", "known_error": "Twenty donors' levels were 0.15 eV from measured ones on average, but the seven deeper than 0.1 eV were 0.4 off and the worst 1.4; formation energies were 0.5 eV off for Schottky and Frenkel pairs, nearly all in halides, and a like calculation of neutral oxygen vacancies was 0.8 eV off."}, "notes": ["Charges from +1 to −1 were calculated, in a supercell of 48 atoms whose images lie 11.0 Å apart. There, at one k-point, VASP relaxed eleven defect structures with PBEsol, and then, with r²SCAN, the best at each charge that the defect held. A relaxation stops, often at its first step in the second functional, once it is predicted to gain under 4 meV more in the first or 8 meV in the second, and that gain is counted. One that runs out of steps may have up to 50 meV left. The size correction (after Kumagai and Oba) uses a static permittivity of 8.2 to 8.6 by axis.", "The remaining notes are on the crystal's structure and ground state.", "r²SCAN puts Cu's and Ag's filled d levels too high, so such a compound's gap is typically 0.6 to 1.1 eV too narrow, and can close."], "caution": "Some of these results are doubtful; see the notes after them.", "structure": {"cell": {"a": 6.001, "c": 10.935}, "sites": [["Ag", "4a", 0, 0, 0], ["Al", "4b", 0, 0, 0.5], ["Se", "8d", 0.2875, 0.25, 0.125]], "relaxed_in": "r²SCAN", "starting_structure": "a measured one from the Crystallography Open Database"}, "values": {"host_band_gap_eV": 2.31, "stable_charges": [1, -1], "further_charges_may_be_stable": true, "transition_levels": [{"charges": "+1/-1", "above_valence_band_eV": 2.25, "below_conduction_band_eV": 0.05}], "formation_energy_with_fermi_level_at_valence_band_top_eV": {"+1": -0.28, "-1": 4.23}, "formation_energy_with_fermi_level_in_mid_gap_eV": 0.87, "growth_for_these_energies": {"favours_the_defect": "most", "chemical_potentials_from_elements_at_0_K_eV": {"Br": -1.12, "Se": -0.64}, "in_equilibrium_with": ["elemental Ag", "solid AlSeBr from OQMD"]}}, "ground_state": {"method": "r²SCAN", "program": "our DFT code", "energy_above_hull_meV_per_atom": 0, "magnetic_order": "none"}, "notes_on_the_results": {"notes": ["Aligned by the mean electrostatic potential, HSE06's valence-band top lies 0.42 eV below r²SCAN's, and its conduction-band bottom 0.12 eV above r²SCAN's, whose gap is 1.76 eV with the supercell's settings. Unless it is said below, a deep level stays put while those edges move, so its depth changes by that edge's shift.", "The level (+1/−1) takes more than one electron at once, but there the charge 0 lies 0.02 eV higher by a hydrogen-like estimate, so near that a negative U isn't shown.", "At a charge of +1, it has 2 Al at 2.49 Å, where Se had 2 Al at 2.40 Å and 2 Ag at 2.66 Å. At a charge of −1, it has 1 Al at 2.31 Å and 2 Ag at 2.97 Å, where Se had 2 Al at 2.40 Å and 2 Ag at 2.66 Å, and lies 1.2 Å off the site, and one Ag atom has moved 1.4 Å off its site.", "At a charge of −1 each of the search's usual starting structures that settled in PBEsol left the extra electrons in its conduction band, which lies too low, or just below it, in an orbital that reaches far from the defect. In the perfect supercell, the best of nine other k-points puts the lowest empty level 0.69 eV higher than the usual one does. So four distorted starting structures were relaxed again at that k-point, whose total energies can't be set against the usual one's. The lowest structure that kept those electrons localised was relaxed in r²SCAN at the usual k-point, and kept them there too. Their orbital's largest share, 30%, is on one Ag. In that structure one Ag and one Al have closed up from 4.24 to 2.46 Å apart, and have 30% and 14% of the orbital.", "Br₂ is taken as no richer than at 1000 K and 1 bar, and all else is at 0 K. With the Fermi level less than 0.28 eV above the valence-band top its energy is below zero, so it would form until it had pushed the Fermi level back.", "The level (+1/−1) lies so near the conduction-band bottom that the charge −1 may not be stable. Only the nearest neighbours are listed, so longer bonds may be left out."]}, "run_times": {"this_property": ["Our DFT code, r²SCAN single point (8 atoms, 75 k-points): 19 s on 4 vCPUs (Intel Xeon).", "Our DFT code, HSE06 single point with band energies (8 atoms, 75 k-points, bands at 2 k-points): 33 s on 16 vCPUs (Intel Xeon).", "Our DFT code, r²SCAN single point with band energies (8 atoms, 5×5×5 k-mesh, bands at 4 k-points): 10 s on 4 vCPUs (Intel Xeon).", "Our DFT code, r²SCAN DFPT Γ-point phonons, permittivity and Born charges with their ground state (8 atoms, 75 k-points, 672-point k-mesh for the field's response in a reduced basis): 12 min on 16 vCPUs (Intel Xeon).", "pydefect, finite-size charge corrections, 14 runs: 2 to 4 s each on 4 vCPUs (AMD EPYC), summing to 38 s.", "Its runs, timed or not, include those on the perfect crystal, and any on an element, but not those behind its hull of competing phases."]}}